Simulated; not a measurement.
{"formula": "Bi4GeTe7", "space_group": "P-3m1", "property": "refractive index and optical absorption", "method": {"name": "r²SCAN+rVV10 by independent particles, moved to HSE06's gap, without excitons, local fields, phonons or spin–orbit coupling", "program": "dft", "known_error": "In our test on PbTe, whose gap spin–orbit coupling nearly closes, this method falsely made it a solar cell of 28% efficiency."}, "notes": ["Local fields would lower the index and the absorption most for light polarised perpendicular to its layers. In our tests on four layered semiconductors, that index less the one within the layers was 0.2 to 0.6 too high, so a large birefringence may be half the real one, and a small one many times too small or of the wrong sign. If p, d or f levels of Bi and Te form a band edge, spin–orbit coupling mixes them, which can brighten a weak or forbidden transition, though not one that parity forbids.", "The onsets share the error of HSE06's gap. In our tests on 56 compounds of Tl, Pb or Bi, HSE06 without spin–orbit coupling missed the measured gap by 0.5 eV on average, and was usually too wide.", "The remaining notes are on the crystal's structure and ground state.", "Without spin–orbit coupling, the gap in r²SCAN+rVV10 of a compound of Pb, Bi or Po can be far wider than the real one, as it is in PbTe and Bi₂Te₃.", "With spin–orbit coupling a gap in r²SCAN+rVV10 is usually too narrow, so it needn't be nearer the real one than the gap without."], "caution": "Some of these results are doubtful; see the notes after them.", "values": {"refractive_index_at_long_wavelengths": 5.26, "electronic_permittivity": 27.7, "refractive_index_at_589_nm": 7.32, "refractive_index_at_589_nm_by_polarisation": {"across c": 7.03, "along c": 7.86}, "birefringence_at_long_wavelengths": 0.24, "birefringence_at_589_nm": 0.835, "abbe_number": null, "onset_of_direct_absorption_at_1_per_μm_eV": 1.08, "onset_above_band_gap_eV": 0.13, "onset_of_direct_absorption_at_10_per_μm_eV": 1.39, "direct_absorption_at_589_nm_per_μm": 100, "efficiency_of_an_ideal_solar_cell_0.5_μm_thick_by_direct_absorption_percent": 27.7}, "structure": {"cell": {"a": 4.359, "c": 24.436}, "sites": [["Bi", "2d", "1/3", "2/3", 0.1523], ["Bi", "2d", "1/3", "2/3", 0.4159], ["Ge", "1a", 0, 0, 0], ["Te", "1b", 0, 0, 0.5], ["Te", "2c", 0, 0, 0.2231], ["Te", "2d", "1/3", "2/3", 0.6549], ["Te", "2d", "1/3", "2/3", 0.9329]], "relaxed_in": "r²SCAN+rVV10", "starting_structure": "a calculated one from the Materials Project"}, "ground_state": {"method": "r²SCAN+rVV10", "program": "dft", "energy_above_hull_meV_per_atom": 11, "magnetic_order": "none"}, "notes_on_the_results": {"notes": ["Spin–orbit coupling takes much of HSE06's gap, so this spectrum, which lacks it, may be far from the real one.", "Every transition is moved up by 0.16 eV, which makes the least direct gap 0.95 eV, as in HSE06. That is also its band gap.", "The transition across r²SCAN+rVV10's least direct gap, at A, is weak: its Kane energy 2|p|²/m is 0.50 eV, as a mean over polarisations (0.00 across c and 1.5 along c). The first transition at that point whose mean Kane energy is 1 eV or more lies 0.13 eV higher.", "The polarisations' onsets lie close together: their spread, from where one reaches 1 per μm to where all do, is 0.01 eV.", "Up to 8 eV, the mean ε₂, smoothed, has peaks of 71 at 2.2 eV and 6.1 at 7.3 eV.", "Light of 589 nm lies above the direct gap, so the index there is the real part of a complex one, which we haven't tested and which can change fast with the wavelength. The mean index doesn't rise from 656 nm to 486, where it is 7.58 and 4.20, so it has no Abbe number.", "Sunlight (AM1.5G) offers 50.7 mA/cm² above the band gap of 0.95 eV, of which a film 500 nm thick on a mirror, with no reflection at its front, absorbs 45.4. With only the radiative loss of a perfect absorber with that gap, a film's efficiency would be 27.7%.", "Spin–orbit coupling, which is left out, leaves little or no band gap, and may move the onsets too. A solar cell's efficiency could be far from this one."]}, "run_times": {"this_property": ["HSE06 single point with band energies (12 atoms, 36 k-points, bands at 5 k-points): 81 s on 16 vCPUs (AMD EPYC).", "r²SCAN+rVV10 single point with independent-particle optics, 2 runs (12 atoms, 144 k-points): 28 s (1 k-point for the optics, 21 empty bands) and 7.7 min (70 empty bands) on 4 vCPUs (AMD EPYC).", "Together these used 54 vCPU-minutes."]}}